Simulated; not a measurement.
{"series": "CHCO* → CHC* + O* on Ru(0001)", "what_changes": "the layer that covers the face", "about": "These values are gathered from the members' own records, and the series may have further members that aren't given here. A pair of members is compared in the methods that have both. The methods disagree on it if two put it in opposite orders, each by more than any stated margin, and it's otherwise too close to tell if one is within that margin. Signs are counted likewise. A percentage is null where the mean size is within the margin. Agreement between methods doesn't show that they're right.", "quantities": [{"quantity": "the top above the reactants, in eV", "methods_and_checks": ["Plane-wave PAW DFT. rev-vdW-DF2 made the structures and vibrations, from starts that learned potentials proposed, and r²SCAN+rVV10, optB88-vdW and RPBE are single points on those structures. optB88-vdW is close kin to rev-vdW-DF2, so their agreement shows little. RPBE has no dispersion, so it binds large fragments too weakly, to the slab and to each other. A star marks what is adsorbed. Energies are electronic, with no zero-point energy unless they say so. PET-MAD ran with D3 dispersion. A covered cell keeps its whole layer, and no barrier to getting through that is counted. Against 15 barriers of small molecules on Ru, Rh, Ir and NiAl, derived from measurements (three are those of functionals that match molecular beams, one of them RPBE), the mean absolute error was 0.41 eV (46% of the mean size) in rev-vdW-DF2, 0.50 (55%) in r²SCAN+rVV10, 0.35 (39%) in optB88-vdW and 0.16 (18%) in RPBE. On average rev-vdW-DF2 put the 7 from the gas 0.56 eV (77%) too low, the 5 splittings on the surface 0.29 eV (31%) too low and the 3 recombinations 0.28 eV (22%) too high. In rev-vdW-DF2, 29 differences between them of over 0.2 eV (0.87 on average) were 58% off, and 86% had the right sign. So rev-vdW-DF2 missed our pass mark (0.2 eV and 25%, with differences under 50% off and 85% right in sign). RPBE met it. Trends between faces are barely tested. No measured case had a halogen, a precursor or a large ligand, or was on Mo or a silicide. That check is of clean faces. Among spectators only two values were checked, water's binding among O on Ru and CO's barrier to burning among O on Rh (with 0.44 of a layer, against the measured 0.5), and the mean absolute error was 0.18 eV (20% of the mean size) in rev-vdW-DF2, 0.33 (37%) in r²SCAN+rVV10, 0.18 (21%) in optB88-vdW and 0.27 (30%) in RPBE. These are too few for a pass."], "members": [{"member": "none", "rev-vdW-DF2": 1.3, "r²SCAN+rVV10": 1.39, "optB88-vdW": 1.25, "RPBE": 1.41}, {"member": "O*, 12 in the cell, or 11.8 a nm²", "note": "Its own record lists doubts.", "rev-vdW-DF2": 2.47, "r²SCAN+rVV10": 2.46, "optB88-vdW": 2.6, "RPBE": 2.88}], "agreement": {"margin": 0.05, "all methods but RPBE": {"on_each_member's_sign": {"agree": 2, "disagree": 0}, "on_each_pair's_order": {"agree": 1, "disagree": 0}}, "all methods": {"on_each_member's_sign": {"agree": 2, "disagree": 0}, "on_each_pair's_order": {"agree": 1, "disagree": 0}}, "r²SCAN+rVV10 against rev-vdW-DF2": {"on_each_member's_sign": {"agree": 2, "disagree": 0}, "on_each_pair's_order": {"agree": 1, "disagree": 0}, "mean_difference": 0.04, "mean_absolute_difference_as_percent_of_the_mean_size": 2.7, "mean_absolute_difference_in_changes_between_members_as_percent_of_their_mean_size": 8.5}, "optB88-vdW against rev-vdW-DF2": {"on_each_member's_sign": {"agree": 2, "disagree": 0}, "on_each_pair's_order": {"agree": 1, "disagree": 0}, "mean_difference": 0.04, "mean_absolute_difference_as_percent_of_the_mean_size": 4.8, "mean_absolute_difference_in_changes_between_members_as_percent_of_their_mean_size": 15.4}, "RPBE against rev-vdW-DF2": {"on_each_member's_sign": {"agree": 2, "disagree": 0}, "on_each_pair's_order": {"agree": 1, "disagree": 0}, "mean_difference": 0.26, "mean_absolute_difference_as_percent_of_the_mean_size": 13.8, "mean_absolute_difference_in_changes_between_members_as_percent_of_their_mean_size": 25.6}}}]}